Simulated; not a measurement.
{"formula": "C15H10Br2N2O2", "space_group": "P-1", "property": "band gap", "method": {"name": "HSE06, without phonons or spin–orbit coupling, but for the values that name the coupling", "program": "dft", "known_error": ""}, "notes": ["HSE06's band edges were sought on its k-mesh, at points where the ground state's bands lie at or near their edges, and where its own levels pointed to a narrower gap. So a place that symmetry doesn't fix is usually taken from those bands, and is only rough.", "Coordinates of k are in the reciprocal axes of the conventional cell."], "values": {"band_gap_eV": 2.83, "gap_type": "indirect, but nearly direct", "valence_top_at": "zone-boundary point k = (0, 0.5, 0.5)", "conduction_bottom_at": "near k = (0.19, 0.03, −0.17)", "least_direct_gap_eV": 2.84, "least_direct_gap_at": "near k = (−0.05, 0.44, 0.25)", "band_gap_with_spin_orbit_eV": 2.83}, "structure": {"cell": {"a": 6.919, "b": 9.922, "c": 10.601, "alpha": 83.06, "beta": 77.84, "gamma": 78.03}, "sites": [["C", "2i", 0.0509, 0.3393, 0.1589], ["C", "2i", 0.1609, 0.596, 0.7847], ["C", "2i", 0.1447, 0.1809, 0.0114], ["C", "2i", 0.1622, 0.1793, 0.7754], ["C", "2i", 0.1705, 0.1142, 0.1281], ["C", "2i", 0.195, 0.1136, 0.8962], ["C", "2i", 0.2158, 0.1005, 0.6714], ["C", "2i", 0.2092, 0.4209, 0.1644], ["C", "2i", 0.2537, 0.9725, 0.1426], ["C", "2i", 0.2808, 0.9696, 0.9046], ["C", "2i", 0.2826, 0.9006, 0.262], ["C", "2i", 0.3035, 0.9598, 0.6867], ["C", "2i", 0.3102, 0.8987, 0.0287], ["C", "2i", 0.365, 0.7626, 0.2616], ["C", "2i", 0.418, 0.697, 0.1457], ["H", "2i", 0.0943, 0.2878, 0.7664], ["H", "2i", 0.1725, 0.5838, 0.6823], ["H", "2i", 0.181, 0.519, 0.1065], ["H", "2i", 0.1966, 0.494, 0.835], ["H", "2i", 0.2017, 0.4412, 0.2646], ["H", "2i", 0.2656, 0.6603, 0.796], ["H", "2i", 0.2402, 0.9539, 0.3498], ["H", "2i", 0.3467, 0.8978, 0.6039], ["H", "2i", 0.3586, 0.3629, 0.1266], ["H", "2i", 0.4841, 0.5878, 0.1461], ["O", "2i", 0.0616, 0.3159, 0.0231], ["O", "2i", 0.1017, 0.2013, 0.2236], ["N", "2i", 0.3348, 0.8972, 0.7994], ["N", "2i", 0.3903, 0.7631, 0.0336], ["Br", "2i", 0.1679, 0.1754, 0.5058], ["Br", "2i", 0.4114, 0.6562, 0.4168]], "relaxed_in": "r²SCAN+rVV10", "starting_structure": "a measured one from the Crystallography Open Database"}, "ground_state": {"method": "r²SCAN+rVV10", "program": "dft", "energy_above_hull_meV_per_atom": 321, "band_gap_eV": 2.1, "magnetic_order": "none"}, "notes_on_the_results": {"notes": ["Spin–orbit coupling doesn't change the gap in r²SCAN on this structure, and so is taken not to change HSE06's."]}, "run_times": {"this_property": ["HSE06 single point with band energies (62 atoms, 18 k-points, bands at 8 k-points): 37 s on 32 vCPUs (AMD EPYC).", "r²SCAN single point, 2 runs (62 atoms): 8 s (18 k-points) and 19 s (60 k-points) on 16 vCPUs (AMD EPYC).", "r²SCAN single point with band energies, 2 runs (62 atoms, 18 k-points): 33 s (bands at 81 k-points) and 33 s (bands at 47 k-points) on 16 vCPUs.", "r²SCAN+SOC single point with band energies (62 atoms, 18 k-points, with a search for the band edges over many further k-points): 42 s on 16 vCPUs (Intel Xeon).", "Together these used 56 vCPU-minutes.", "Of these, the runs added for a study of the band edges with spin–orbit coupling (methods run: r²SCAN, r²SCAN+SOC) used 36 vCPU-minutes.", "A calculation may also rest on runs that weren't added for it."]}}